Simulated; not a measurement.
{"material": "amorphous Zr₀.₆Al₀.₄O₁.₈ on Si", "family": "amorphous insulators on silicon, germanium and other cubic channels", "design": {"channel": "Si", "host": "Zr", "guest": "Al", "share": 0.4, "nitrogen": 0}, "what": "one cell of amorphous Zr₀.₆Al₀.₄O₁.₈", "formula": "Al16Zr24O72", "method": "Quenched from the melt with the learned potential PET-MAD, which also gave the vibrations, and relaxed with its cell in r²SCAN (our DFT code). The gap with vibrations is from one snapshot, so its difference from the gap at rest is noisy. A gap is at Γ. It passes over one filled level for every 20 anions, and up to as many empty ones that are spread over fewer than ten atoms. The optical permittivity is from r²SCAN in VASP.", "check_against_measurements": {"summary": "This method failed its check, against internal photoemission from one group on 12 channels and photoemission from seven groups on silicon. Between channels, a change in the insulator's conduction edge over the channel's valence edge was 0.68 eV off (root mean square), where 0.5 was allowed and predicting no change gives 0.70. A change of insulator was 0.69 eV off for electrons, against 0.64, and 0.87 for holes, against 0.92. Without silica, both were about twice as far off as predicting no change. Against internal photoemission, the conduction edges of insulators other than silica lay 0.5 eV too low on silicon, on average, and 0.5 eV too high on germanium. Barriers for holes were 0.7 eV too high on average, and Al₂O₃'s and HfO₂'s on silicon 0.9 to 2.3 eV too high. Nine of the alloy channels weren't compared, SiGe among them. The channel's gap, which the barrier for electrons subtracts, is unchecked, as are the density, the permittivity and the bonds.", "properties": {}}, "caveats": ["By our own rule, a cell is partly crystallised if its cations' strongest Bragg peak is over half a perfect crystal's. Glassy ones have 0.15 to 0.4 of it, and some lie between.", "The hybrid's gaps of these glasses can miss those of real films by about 2 eV either way. Silica's is 9.9 eV against a measured 8.9 (Afanas'ev and Stesmans, 2000)."], "quench_ps": 14.1, "partly_crystallised": false, "density_g_cm3": 4.353, "optical_permittivity_zz": 3.725, "gap_ev": {"r2scan": 4.447, "hse06": 5.55, "dielectric_dependent_pbe0": 6.503, "dielectric_dependent_pbe0_with_vibrations": 6.147}, "cations": {"Al": {"anions_around": 4.625, "median_bond_angstrom": 1.798}, "Zr": {"anions_around": 6.542, "median_bond_angstrom": 2.134}}, "largest_force_left_ev_angstrom": 0.05, "structure_from_learned_potential": {"lattice_angstrom": [[11.357, 0.0, 0.0], [0.0, 11.357, 0.0], [0.0, 0.0, 11.357]], "sites_fractional": [["O", 0.7173, 0.8962, 0.7992], ["O", 0.5262, 0.2277, 0.2506], ["O", 0.7099, 0.6836, 0.6821], ["Zr", 0.1755, 0.4135, 0.2405], ["Al", 0.0421, 0.2372, 0.7169], ["O", 0.4726, 0.7504, 0.78], ["O", 0.0453, 0.3039, 0.2719], ["Zr", 0.3427, 0.7162, 0.1547], ["Al", 0.3767, 0.4661, 0.9835], ["O", 0.3088, 0.1167, 0.0604], ["Al", 0.8207, 0.4036, 0.8228], ["O", 0.516, 0.7605, 0.1404], ["O", 0.8431, 0.312, 0.9672], ["Al", 0.817, 0.6013, 0.6069], ["Al", 0.1178, 0.5807, 0.9844], ["Al", 0.5054, 0.5951, 0.3992], ["Zr", 0.8707, 0.948, 0.8928], ["O", 0.2272, 0.4609, 0.4282], ["Zr", 0.8857, 0.2807, 0.3273], ["O", 0.5143, 0.9758, 0.8886], ["O", 0.0791, 0.9053, 0.8895], ["O", 0.6437, 0.69, 0.9622], ["Zr", 0.8748, 0.9668, 0.1847], ["Zr", 0.4079, 0.2647, 0.1277], ["O", 0.493, 0.1611, 0.7504], ["O", 0.0371, 0.1393, 0.8478], ["O", 0.1027, 0.1199, 0.6392], ["Al", 0.8061, 0.8179, 0.6946], ["O", 0.5101, 0.6692, 0.541], ["O", 0.2449, 0.5032, 0.906], ["O", 0.9264, 0.7166, 0.6138], ["O", 0.3054, 0.4162, 0.1172], ["O", 0.7677, 0.9258, 0.3431], ["O", 0.2419, 0.8381, 0.2455], ["O", 0.3425, 0.8613, 0.0204], ["Zr", 0.2017, 0.9624, 0.0207], ["Zr", 0.2049, 0.5057, 0.7325], ["O", 0.3993, 0.3209, 0.9038], ["O", 0.8978, 0.085, 0.0374], ["O", 0.7292, 0.3754, 0.4192], ["O", 0.0676, 0.7417, 0.3983], ["Al", 0.8985, 0.1868, 0.8983], ["O", 0.8855, 0.2227, 0.5035], ["O", 0.5407, 0.8479, 0.3779], ["O", 0.8281, 0.8548, 0.0372], ["O", 0.9784, 0.9547, 0.4717], ["Zr", 0.5067, 0.353, 0.7523], ["Zr", 0.0551, 0.7702, 0.733], ["O", 0.9774, 0.6457, 0.0694], ["O", 0.104, 0.3736, 0.7089], ["Zr", 0.8893, 0.7941, 0.4313], ["O", 0.7851, 0.2906, 0.1749], ["O", 0.1745, 0.6401, 0.6123], ["O", 0.6492, 0.1188, 0.4164], ["O", 0.5185, 0.9309, 0.6112], ["Al", 0.2978, 0.9195, 0.3628], ["Al", 0.3124, 0.1488, 0.3711], ["O", 0.8271, 0.4623, 0.6646], ["Al", 0.1166, 0.0163, 0.7731], ["O", 0.3844, 0.2404, 0.4715], ["O", 0.8045, 0.622, 0.4532], ["Zr", 0.5631, 0.2873, 0.4106], ["O", 0.7589, 0.5572, 0.1047], ["O", 0.8869, 0.4702, 0.2752], ["O", 0.4185, 0.6173, 0.0125], ["O", 0.164, 0.597, 0.2608], ["O", 0.9359, 0.9339, 0.7227], ["O", 0.6825, 0.337, 0.7908], ["O", 0.0747, 0.4497, 0.0761], ["O", 0.872, 0.5186, 0.9087], ["Zr", 0.5855, 0.5879, 0.1085], ["Zr", 0.895, 0.4407, 0.0927], ["Zr", 0.8157, 0.0467, 0.4808], ["Zr", 0.0681, 0.7463, 0.1998], ["O", 0.7751, 0.8805, 0.5537], ["O", 0.9033, 0.7913, 0.2514], ["Al", 0.4739, 0.8224, 0.5141], ["Zr", 0.824, 0.6812, 0.9759], ["O", 0.3804, 0.6417, 0.3215], ["Al", 0.5569, 0.6533, 0.6961], ["O", 0.0924, 0.631, 0.8332], ["Al", 0.1099, 0.0014, 0.5389], ["O", 0.761, 0.105, 0.8813], ["O", 0.2532, 0.0395, 0.8526], ["O", 0.1528, 0.9051, 0.6574], ["Al", 0.3434, 0.3889, 0.5013], ["Zr", 0.4069, 0.1192, 0.8987], ["O", 0.4031, 0.0288, 0.3191], ["Zr", 0.2174, 0.6527, 0.4335], ["O", 0.8891, 0.7584, 0.8301], ["O", 0.5395, 0.1799, 0.0207], ["O", 0.4723, 0.4464, 0.4305], ["O", 0.2795, 0.2538, 0.2641], ["O", 0.8871, 0.1052, 0.3034], ["O", 0.1883, 0.6998, 0.0596], ["O", 0.7346, 0.1122, 0.6347], ["Zr", 0.5001, 0.8017, 0.9378], ["O", 0.6917, 0.029, 0.1535], ["O", 0.3201, 0.8146, 0.4745], ["O", 0.3457, 0.4164, 0.6529], ["Zr", 0.7112, 0.1756, 0.055], ["Zr", 0.7591, 0.2938, 0.6158], ["Al", 0.7601, 0.5178, 0.3478], ["O", 0.5302, 0.5208, 0.7638], ["O", 0.518, 0.4275, 0.0734], ["O", 0.059, 0.9243, 0.1363], ["Zr", 0.6069, 0.0194, 0.7258], ["O", 0.8943, 0.2722, 0.7547], ["O", 0.2117, 0.0375, 0.4259], ["O", 0.6226, 0.5736, 0.2978], ["O", 0.5846, 0.3076, 0.5897], ["Zr", 0.5911, 0.9927, 0.3041]]}, "structure_after_r2scan": {"lattice_angstrom": [[11.325, -0.258, 0.116], [-0.258, 11.183, -0.003], [0.116, -0.003, 11.371]], "sites_fractional": [["O", 0.709, 0.8878, 0.8048], ["O", 0.5172, 0.2614, 0.2444], ["O", 0.6979, 0.668, 0.6915], ["Zr", 0.1819, 0.4136, 0.2241], ["Al", 0.0417, 0.2397, 0.7172], ["O", 0.4755, 0.7538, 0.7997], ["O", 0.0274, 0.3183, 0.2256], ["Zr", 0.3455, 0.727, 0.1615], ["Al", 0.4009, 0.4813, 0.9587], ["O", 0.3014, 0.1105, 0.0571], ["Al", 0.8246, 0.4012, 0.8251], ["O", 0.5169, 0.8138, 0.168], ["O", 0.8426, 0.3102, 0.9696], ["Al", 0.8081, 0.5975, 0.6102], ["Al", 0.135, 0.5927, 0.9778], ["Al", 0.5132, 0.618, 0.4042], ["Zr", 0.8693, 0.9455, 0.8915], ["O", 0.2317, 0.4587, 0.4201], ["Zr", 0.8807, 0.2812, 0.3199], ["O", 0.5192, 0.9863, 0.8919], ["O", 0.0719, 0.9011, 0.8838], ["O", 0.6512, 0.6999, 0.9881], ["Zr", 0.8769, 0.9645, 0.1819], ["Zr", 0.4047, 0.2717, 0.1165], ["O", 0.4934, 0.1613, 0.7468], ["O", 0.0368, 0.1402, 0.8459], ["O", 0.1018, 0.1251, 0.6365], ["Al", 0.7984, 0.8141, 0.6965], ["O", 0.4876, 0.6571, 0.5699], ["O", 0.2645, 0.5265, 0.8995], ["O", 0.9169, 0.7182, 0.6135], ["O", 0.3137, 0.4245, 0.1042], ["O", 0.7594, 0.9121, 0.3403], ["O", 0.2373, 0.8334, 0.262], ["O", 0.3553, 0.8687, 0.0248], ["Zr", 0.2008, 0.9483, 0.0149], ["Zr", 0.2166, 0.5132, 0.7282], ["O", 0.3938, 0.3123, 0.9007], ["O", 0.9, 0.0833, 0.0349], ["O", 0.7325, 0.3725, 0.415], ["O", 0.0589, 0.7272, 0.3977], ["Al", 0.8997, 0.1856, 0.9018], ["O", 0.8849, 0.2237, 0.4965], ["O", 0.5461, 0.7991, 0.4026], ["O", 0.8382, 0.8497, 0.0379], ["O", 0.9713, 0.9559, 0.4672], ["Zr", 0.5055, 0.3473, 0.7458], ["Zr", 0.0494, 0.7689, 0.7297], ["O", 0.9785, 0.6406, 0.0765], ["O", 0.1106, 0.3777, 0.7166], ["Zr", 0.8841, 0.7918, 0.4327], ["O", 0.7771, 0.2838, 0.1784], ["O", 0.1715, 0.6371, 0.6067], ["O", 0.6447, 0.1109, 0.4003], ["O", 0.5135, 0.9322, 0.6179], ["Al", 0.2952, 0.9184, 0.3758], ["Al", 0.3166, 0.1484, 0.3617], ["O", 0.8387, 0.4611, 0.6644], ["Al", 0.1146, 0.0183, 0.77], ["O", 0.3849, 0.2433, 0.4643], ["O", 0.7918, 0.6195, 0.459], ["Zr", 0.5651, 0.2766, 0.4065], ["O", 0.76, 0.5376, 0.0974], ["O", 0.8876, 0.4793, 0.2745], ["O", 0.4325, 0.6328, 0.0339], ["O", 0.1717, 0.5974, 0.249], ["O", 0.93, 0.935, 0.7211], ["O", 0.679, 0.3484, 0.7896], ["O", 0.0907, 0.4586, 0.0594], ["O", 0.886, 0.5171, 0.9065], ["Zr", 0.5929, 0.5785, 0.1161], ["Zr", 0.9129, 0.4387, 0.0951], ["Zr", 0.8006, 0.045, 0.4727], ["Zr", 0.0657, 0.745, 0.2053], ["O", 0.7665, 0.8774, 0.5563], ["O", 0.9011, 0.7885, 0.2532], ["Al", 0.4647, 0.8116, 0.5371], ["Zr", 0.8311, 0.6726, 0.9806], ["O", 0.3838, 0.6436, 0.3206], ["Al", 0.5424, 0.6429, 0.7196], ["O", 0.1005, 0.6383, 0.8317], ["Al", 0.1011, 0.0062, 0.536], ["O", 0.7596, 0.1008, 0.8818], ["O", 0.2519, 0.0328, 0.8468], ["O", 0.1459, 0.908, 0.6508], ["Al", 0.3531, 0.3969, 0.4914], ["Zr", 0.4028, 0.1197, 0.8982], ["O", 0.4115, 0.0201, 0.327], ["Zr", 0.2156, 0.6486, 0.4278], ["O", 0.8818, 0.7534, 0.8278], ["O", 0.5365, 0.18, 0.0227], ["O", 0.4863, 0.4571, 0.4287], ["O", 0.2726, 0.2508, 0.2563], ["O", 0.8872, 0.1025, 0.3009], ["O", 0.1889, 0.7239, 0.0572], ["O", 0.7296, 0.1148, 0.6295], ["Zr", 0.5158, 0.8152, 0.9509], ["O", 0.6909, 0.0176, 0.1516], ["O", 0.3171, 0.8118, 0.4836], ["O", 0.3536, 0.4195, 0.6456], ["Zr", 0.7059, 0.1691, 0.0567], ["Zr", 0.7631, 0.297, 0.6109], ["Al", 0.7583, 0.5181, 0.3468], ["O", 0.4976, 0.5183, 0.8123], ["O", 0.5257, 0.4292, 0.0527], ["O", 0.0626, 0.9241, 0.138], ["Zr", 0.6087, 0.0188, 0.7308], ["O", 0.893, 0.2699, 0.7551], ["O", 0.2102, 0.0393, 0.4244], ["O", 0.6293, 0.5839, 0.2953], ["O", 0.5892, 0.3152, 0.587], ["Zr", 0.5846, 0.9382, 0.2908]]}, "run_times": ["r²SCAN and HSE06 on the channel's crystal in our DFT code (8 atoms): 26 s on 16 vCPUs (Intel Xeon).", "melt, quench and vibrations of the glass with PET-MAD, 6 runs (112 atoms): 2,454 to 3,212 s each on 4 vCPUs (AMD EPYC).", "r²SCAN relaxation of the glass in our DFT code, 6 runs (112 atoms): 98 to 473 s each on 16 vCPUs (AMD EPYC, Intel Xeon).", "levels of the glass in our DFT code, once with HSE06 and twice with dielectric-dependent PBE0, 6 runs (112 atoms): 279 to 484 s each on 16 vCPUs (AMD EPYC, Intel Xeon).", "melt and quench of the insulator on the channel with PET-MAD, 10 runs (216 atoms): 499 to 1,306 s each on 16 vCPUs (AMD EPYC, Intel Xeon).", "r²SCAN relaxation of the stack in our DFT code, 10 runs (216 atoms): 125 to 631 s each on 16 vCPUs (Intel Xeon)."]}